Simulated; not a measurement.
{"molecule": "MoO2Cl2(AsH3)", "what": "The cross section and rate for the ionisation of (arsine)dichlorodioxomolybdenum by electrons, with its polarisability, in the gas", "formula": "H3AsCl2MoO2", "ligands": {"AsH3": "arsine"}, "about": "Each species is calculated as one molecule in vacuum, in its lowest form found. Molecules are chosen to fill series, and some have never been made.", "series": ["The ions of MoO2Cl2L (L neutral), in the gas"], "method": {"structure": "The lowest form found of the neutral, a singlet, from starts that the learned potential OrbMol-v2 proposed. It was relaxed in ωB97X-D3(BJ), in PySCF.", "cross_section": "The binary-encounter-Bethe (BEB) model of Kim and Rudd (Phys. Rev. A 50, 3954), a formula with no fitted constant, on the binding and kinetic energies of Hartree–Fock orbitals from PySCF 2.15.1. Those are in def2-TZVP. The level with the largest share (95%) of the orbital that ωB97X-D3(BJ)'s ion lacks is moved to ωB97M-V's vertical ionisation energy, as is any that lies above that, and the others keep Hartree–Fock's energies, which are often too deep. The rates depend strongly on those levels, so they're rougher than the peak. It's the total over all the ions that a collision gives, but leaves out excitation followed by autoionisation. Orbitals of like energies are listed together. Atoms beyond Ne have that basis uncontracted, and SBKJC core potentials, after Huo and Kim (Chem. Phys. Lett. 319, 576). Ionisation from those cores is left out.", "on_G₀W₀'s_levels": "The same sum, on ωB97X-D3(BJ)'s orbitals in that basis, with their binding energies from PySCF's G₀W₀ (density-fitted, by analytic continuation), and with no level moved. Each estimates a band of the photoelectron spectrum, without spin–orbit coupling, though beyond about 20 eV a real band often breaks up into satellites. Levels that DFT puts deeper than 40 eV only keep DFT's energies, and are marked so. A level's make-up is Löwdin's, in the free atoms' orbitals.", "dipole_and_polarisability": "ωB97M-V without its VV10 term, in PySCF, with all electrons in x2c-TZVPPall and diffuse functions. The polarisability is the electronic part alone, from the dipole in small static fields."}, "checks_against_measurements": ["On 1 measured peak cross section of a transition metal's compound, BEB on Hartree–Fock's levels is off by 0.30 Å² (2.0%), but that is too few to judge. BEB on G₀W₀'s levels is off by 9.7%.", "The rates, and the cross sections away from the peak, aren't checked.", "On 23 measured first photoelectron bands of transition metals' compounds (mostly closed shells), G₀W₀ is off by a mean of 0.25 eV (2.6%) and at most 0.7 eV, which passes the limit of 5% that was set beforehand. Their deeper levels aren't checked.", "On 16 measured polarisabilities (of hydrides, halides, three metallocenes and OsO4), ωB97M-V is off by a mean of 0.31 Å³ (3.6%), which passes the limit of 6% that was set beforehand, as do its trends. It had no case like this one, so this counts as unchecked."], "vertical_ionisation_energy_eV": {"ωB97M-V": 10.37, "PBE0-D3(BJ)": 10.15, "r²SCAN-D4": 9.98, "B2GP-PLYP-D3(BJ)": 10.18, "CCSD(T)": 10.34}, "Hartree–Fock_orbitals_[binding_eV,kinetic_eV,electrons]": [[11.1, 23.0, 2, "moved to the ionisation energy"], [12.7, 32.0, 2], [12.9, 28.0, 2], [13.1, 33.6, 2], [13.6, 37.2, 2], [13.9, 33.5, 2], [14.1, 48.8, 2], [14.9, 25.5, 2], [15.1, 21.6, 4], [15.9, 38.7, 2], [16.1, 48.6, 2], [16.5, 45.1, 2], [17.5, 61.1, 2], [17.7, 54.4, 2], [24.4, 10.1, 2], [29.8, 15.7, 4], [34.7, 83.2, 4], [55.9, 50.6, 4], [56.7, 49.7, 2], [87.4, 33.1, 2], [561.3, 794.6, 4]], "BEB_cross_section_Å²": {"12 eV": 0.24, "15 eV": 1.31, "20 eV": 4.99, "30 eV": 10.3, "50 eV": 14.9, "70 eV": 16.1, "100 eV": 15.9, "200 eV": 12.8, "500 eV": 7.63, "1000 eV": 4.65}, "its_peak": {"eV": 78, "Å²": 16.1}, "BEB_rate_coefficient_for_Maxwellian_electrons_m³_per_s": {"kT = 2 eV": {"value": 2.1e-16, "with_the_methods'_highest_and_lowest_ionisation_energies": [2.1e-16, 2.4e-16]}, "kT = 3 eV": {"value": 2.2e-15, "with_the_methods'_highest_and_lowest_ionisation_energies": [2.2e-15, 2.3e-15]}, "kT = 5 eV": {"value": 1.7e-14, "with_the_methods'_highest_and_lowest_ionisation_energies": [1.7e-14, 1.8e-14]}, "kT = 10 eV": {"value": 1e-13, "with_the_methods'_highest_and_lowest_ionisation_energies": [1e-13, 1e-13]}}, "on_G₀W₀'s_levels": {"G₀W₀_levels_[binding_eV,kinetic_eV,electrons,make-up]": [[10.5, 24.7, 2, "39% As 4p, 33% Cl 3p"], [11.6, 32.5, 2, "78% Cl 3p"], [11.7, 51.1, 2, "61% O 2p, 37% Cl 3p"], [11.9, 29.2, 2, "87% Cl 3p"], [12.2, 36.6, 2, "65% Cl 3p, 30% O 2p"], [12.5, 44.1, 2, "46% O 2p, 42% Cl 3p"], [12.7, 34.6, 2, "69% Cl 3p, 26% O 2p"], [13.6, 31.1, 2, "28% Cl 3p, 22% As 4p"], [14.1, 22.7, 2, "43% H 1s, 38% As 4p"], [14.2, 19.2, 2, "34% As 4p, 31% H 1s"], [14.3, 41.6, 2, "34% Cl 3p, 30% Mo 4d"], [14.4, 40.1, 2, "33% Mo 4d, 31% O 2p"], [14.7, 45.5, 2, "43% O 2p, 37% Mo 4d"], [15.1, 56.3, 4, "55% O 2p, 31% Mo 4d"], [21.8, 10.2, 2, "62% As 4s, 33% H 1s"], [24.9, 15.9, 4, "90% Cl 3s"], [28.6, 84.7, 4, "80% O 2s"], [49.4, 50.0, 6, "95% Mo 4p", "DFT's"], [76.4, 33.2, 2, "96% Mo 4s", "DFT's"], [524.5, 793.8, 4, "100% O 1s", "DFT's"]], "BEB_cross_section_Å²": {"12 eV": 0.27, "15 eV": 2.25, "20 eV": 6.8, "30 eV": 12.9, "50 eV": 17.8, "70 eV": 18.9, "100 eV": 18.4, "200 eV": 14.7, "500 eV": 8.66, "1000 eV": 5.26}, "its_peak": {"eV": 74, "Å²": 18.9}, "BEB_rate_coefficient_for_Maxwellian_electrons_m³_per_s": {"kT = 2 eV": 3.2e-16, "kT = 3 eV": 3.1e-15, "kT = 5 eV": 2.3e-14, "kT = 10 eV": 1.3e-13}, "agreement": "Its first level, at 10.48 eV, is 1% above ωB97M-V's vertical ionisation energy. Its peak is 17% above that on Hartree–Fock's levels, and its rate at kT = 3 eV is 45% above theirs."}, "in_ωB97M-V": {"dipole_moment_D": 3.81, "mean_polarisability_Å³": 16.0}, "atoms_in_ωB97X-D3(BJ)_Å": "Mo 0.000 0.000 0.000; O 1.550 -0.008 -0.600; O 0.085 0.785 1.458; Cl -0.979 1.326 -1.593; Cl -0.265 -2.259 0.293; As -2.805 -0.280 0.536; H -3.585 -1.011 -0.520; H -3.706 0.918 0.662; H -3.300 -1.056 1.726", "run_times": ["ωB97X-D3(BJ) relaxations of a neutral species, with its vibrations, and its single points in four functionals and with spin–orbit coupling, and its ions at that structure, its Hartree–Fock orbitals and its dipole in small fields, in PySCF (9 atoms): 1,186 s on 8 vCPUs (AMD EPYC).", "ωB97X-D3(BJ) single points of a neutral and its cation, with the neutral's Hartree–Fock orbitals and G0W0 levels, in PySCF (9 atoms): 179 s on 8 vCPUs (AMD EPYC)."]}